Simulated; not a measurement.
{"formula": "La2I3Cl3", "space_group": "P-6", "property": "relaxed structure and formation energy", "method": {"name": "r²SCAN+rVV10", "program": "dft"}, "notes": ["A learned potential took the relaxation's first steps, and DFT finished it. No distortion of lower symmetry was looked for, except any that an order of spins or orbitals brings, so the crystal may be unstable against one.", "The values with spin–orbit coupling rest on a further run, with no atom moved. All the others leave it out.", "The hull is built from a list of measured and predicted phases of these elements, in the same method. Most of those were relaxed by a learned potential and then loosely by DFT, which in a few left the potential's cell as it was.", "A label such as La1 counts that element's sites, in the structure's order.", "The formation energy is relative to double hcp La, solid I₂ and Cl₂ molecules.", "Our list of phases has no other structure of this formula, so none was compared.", "The gap of a halide in r²SCAN+rVV10 is typically 25 to 35% too narrow, by our tests.", "With spin–orbit coupling a gap in r²SCAN+rVV10 is usually too narrow, so it needn't be nearer the real one than the gap without."], "structure": {"cell": {"a": 8.081, "c": 4.488}, "sites": [["La", "1a", 0, 0, 0], ["La", "1d", "1/3", "2/3", 0.5], ["I", "3j", 0.0024, 0.4169, 0], ["Cl", "3k", 0.0114, 0.7662, 0.5]], "relaxed_in": "r²SCAN+rVV10", "before_relaxation": {"source": "a calculated one from the Open Quantum Materials Database", "space_group": "P-6", "cell": {"a": 8.145, "c": 4.511}, "sites": [["La", "1a", 0, 0, 0], ["La", "1d", "1/3", "2/3", 0.5], ["I", "3j", 0.0073, 0.418, 0], ["Cl", "3k", 0.0083, 0.7649, 0.5]]}}, "values": {"formation_energy_eV_per_atom": -2.306, "energy_above_hull_meV_per_atom": 22, "cohesive_energy_eV_per_atom": 4.4, "band_gap_eV": 3.11, "gap_is_direct": true, "least_direct_gap_eV": 3.11, "density_g_per_cm3": 5.0, "volume_Å3_per_atom": 31.73, "magnetic_order": "none", "formation_energy_with_spin_orbit_eV_per_atom": -2.297, "band_gap_with_spin_orbit_eV": 2.84, "least_direct_gap_with_spin_orbit_eV": 2.84, "dimensions_of_bonding": 3, "is_polar": false, "nearest_neighbours_Å": {"La–Cl": 2.96, "La–I": 3.3}, "neighbours": {"La1": "6 Cl at 2.96 Å and 3 I at 3.36 Å [LaCl₆I₃ tricapped trigonal prism]", "La2": "3 Cl at 3.08 Å and 6 I at 3.30 Å [LaCl₃I₆ tricapped trigonal prism]", "I": "3 La (2 at 3.30 and 1 at 3.36 Å)", "Cl": "3 La (2 at 2.96 and 1 at 3.08 Å)"}, "lowest_mixture_of_other_formulas": [{"formula": "LaICl2", "space_group": "P2_1/m", "share_of_atoms": 0.75, "formation_energy_eV_per_atom": -2.512, "structure_is_from": "OQMD"}, {"formula": "LaI3", "space_group": "Cmcm", "share_of_atoms": 0.25, "formation_energy_eV_per_atom": -1.773, "structure_is_from": "the Materials Project"}], "energy_above_that_mixture_meV_per_atom": 22}, "notes_on_the_results": {"notes": ["Through its 3 I and 6 Cl, La1 shares faces with 2 La, and edges with 6 La. Through its 6 I and 3 Cl, La2 shares faces with 2 La, and edges with 6 La.", "The relaxed crystal is itself among the listed phases, one from OQMD.", "No moments survive from a start with parallel spins.", "The band gap is direct, at Γ."], "on_the_method": {"known_error": "On compounds with a large volume per atom in our tests, it missed measured formation enthalpies by 0.06 eV per atom and volumes by 1.7% on average. Its competing phases and elements may have used any of our builds. Put on one zero, their energies agreed within 0.13 meV per atom in nine of ten, but about one magnetic run in fifty ended in another state."}}, "run_times": {"relaxation_and_ground_state": ["The learned potential PET-MAD, first guess at the structure, which DFT may not use (8 atoms): 16 s on 4 vCPUs (AMD EPYC).", "r²SCAN+rVV10 single point, 3 runs (8 atoms): from 7 s (45 k-points, spin-polarised) to 11 s (225 k-points) on 4 vCPUs (Intel Xeon 6975P-C), summing to 25 s.", "r²SCAN+rVV10 relaxation (8 atoms, 45 k-points, 5 steps): 10 s on 4 vCPUs (AMD EPYC 9R45).", "r²SCAN+rVV10 single point with band energies, 2 runs (8 atoms, 45 k-points): 6 s (bands at 3 k-points) and 22 s (bands at 57 k-points) on 4 vCPUs.", "r²SCAN+rVV10+SOC single point with band energies, 2 runs (8 atoms, 45 k-points): 29 s (with a search for the band edges over many further k-points) and 39 s (bands at 8 k-points) on 4 vCPUs (Intel Xeon Platinum 8488C).", "Together these used 9.8 vCPU-minutes."]}}